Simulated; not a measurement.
{"formula": "Li7AuN2", "space_group": "Cmmm", "property": "electric field gradients and quadrupole couplings", "method": {"name": "r²SCAN", "program": "dft", "known_error": "These runs use's own PAW data, which differ from the ground state's."}, "notes": ["The gradients are for atoms at rest. Vzz is the tensor's principal value of largest size. A coupling is the size of eQVzz/h, for the isotope's tabulated quadrupole moment Q (Stone, IAEA, INDC(NDS)-0833, 2021). A site's number counts its element's sites in the structure's order.", "Spin–orbit coupling is left out, which can move the gradients at and beside Au. In our tests it moved some heavy elements' by next to nothing, and Bi's in Bi₂Se₃ by over half.", "The remaining notes are on the crystal's structure and ground state.", "The ground state's two gaps alone don't show whether spin–orbit coupling has inverted the bands."], "caution": "Some of these results are doubtful; see the notes after them.", "structure": {"cell": {"a": 6.382, "b": 10.412, "c": 3.836}, "sites": [["Li", "2a", 0, 0, 0], ["Li", "4j", 0, 0.1914, 0.5], ["Li", "8p", 0.1908, 0.3449, 0], ["Au", "2c", 0.5, 0, 0.5], ["N", "4i", 0, 0.188, 0]], "relaxed_in": "r²SCAN", "starting_structure": "a calculated one from the Alexandria database"}, "values": {"sites": {"Li1": {"Vzz_1e21_V_per_m2": -0.63, "asymmetry": 0.11, "isotope": "7Li", "quadrupole_coupling_size_MHz": 0.605, "highest_NQR_line_MHz": 0.303}, "Li2": {"Vzz_1e21_V_per_m2": -0.62, "asymmetry": 0.05, "isotope": "7Li", "quadrupole_coupling_size_MHz": 0.598, "highest_NQR_line_MHz": 0.299}, "Li3": {"Vzz_1e21_V_per_m2": -0.37, "asymmetry": 0.19, "isotope": "7Li", "quadrupole_coupling_size_MHz": 0.361, "highest_NQR_line_MHz": 0.181}, "Au": {"Vzz_1e21_V_per_m2": 4.56, "asymmetry": 0.86, "Vzz_axis": "along c", "isotope": "197Au", "quadrupole_coupling_size_MHz": 60.3, "highest_NQR_line_MHz": 33.7}, "N": {"Vzz_1e21_V_per_m2": -1.21, "asymmetry": 0.52, "isotope": "14N", "quadrupole_coupling_size_MHz": 0.598, "highest_NQR_line_MHz": 0.526}}}, "ground_state": {"method": "r²SCAN", "program": "dft", "energy_above_hull_meV_per_atom": 15, "magnetic_order": "none"}, "notes_on_the_results": {"notes": ["By Löwdin's projections in the DFT code, Au's d orbitals hold 9.91 electrons, and dxy + dx²−y² − (dxz + dyz)/2 − dz² is +0.01, with z along the axis of Vzz. These counts move charge from anions to cations, so they compare only between sites with like neighbours, and to about 0.03 electron. A positive imbalance makes Vzz more positive, but uneven p orbitals, which aren't counted, often outweigh it.", "The gradient at Au is less sure than the known error says. Those of linear gold(I) were 11 to 38% too small, and those of square-planar gold(III) up to 1.9 mm/s off, most of all where the measured one is near zero.", "Where the asymmetry is near 1, Vzz's sign and axis say little.", "The remaining notes are on the crystal's structure and ground state.", "In r²SCAN, a gap as narrow as this crystal's is often half the real one, or less."]}, "run_times": {"this_property": ["r²SCAN single point with electric field gradients (10 atoms, 288 k-points): 14 s on 4 vCPUs (Intel Xeon).", "r²SCAN single point (10 atoms, 288 k-points): 12 s on 4 vCPUs (Intel Xeon).", "Together these used 1.7 vCPU-minutes."]}}